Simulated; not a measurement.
{"property": "capture of carriers at a defect's level", "host": "bixbyite In₂O₃", "formula": "In2O3", "space_group": "Ia-3", "defect": "As on a site of O", "symbol": "As_O", "level": "(+3/+2)", "method": "Every value is calculated by DFT, and not measured, in our plane-wave PAW DFT code. Each is under its method's name: the screened hybrid HSE06; DD-r²SCAN, which is r²SCAN with a share of 1/ε∞ = 0.232 of unscreened exact exchange; the middle-range hybrid HISS; or plain r²SCAN, whose gap is too narrow. The cell has 160 sites, on r²SCAN's lattice, with one mean-value k-point and smooth cutoffs centred on 510 eV (HSE06 and HISS) and 540 eV (DD-r²SCAN and r²SCAN). Each charge's start came from a search of many sites, shapes and spins in r²SCAN and HSE06. HSE06 relaxed those starts. To find two states that a downhill path joins, one charge's structure is then given the other charge and relaxed. Each method relaxed both states at those spins, and followed each along the line through the minima, with closed shells kept unpolarised. Lower electronic states were searched for at both minima's structures, and not at the other points. The points take a looser SCF tolerance than the default, which moved a test's energy by under 0.2 meV. Where the carrier leaves its orbital on the defect, the difference of the two curves is extended as a straight line. Levels have Kumagai and Oba's correction (Phys. Rev. B 89, 195205), and count from that method's own band edges. The ions beyond the cell are added, as a second vibration that a point charge displaces, to the relaxation energies, Huang–Rhys factors, light, barriers and cross-sections. Cross-sections follow Alkauskas, Yan and Van de Walle (Phys. Rev. B 90, 075202), on each method's anharmonic curves. All take HSE06's electron–phonon coupling with the bands within 26 meV of the edge, uncorrected for the cell's charge, and a point charge's Sommerfeld factor at HSE06's harmonic mean mass. That analysis is by our own code. There is no spin–orbit coupling, dispersion term, vibrational entropy or narrowing of the gap by vibrations.", "lab_check": {"result": "This kind missed most of the marks that were set before it was compared with measurements. Only its levels passed. The figures are HSE06's, mostly for Si, Ge and GaN, and no gate oxide or silicon nitride was checked.", "levels": "Passed in HSE06 and DD-r²SCAN, and missed in the other two. 55 of 57 were found, and missed by 0.13 eV on average (10% of the gap), and by up to 0.67. DD-r²SCAN's missed by 0.13, HISS's by 0.18 and r²SCAN's by 0.28. Differences within a host missed by 0.14 eV, which is 90% of their mean size, though those over 0.2 eV had the right sign in 93% of pairs. The only three in oxides (Ga₂O₃ and ZnO) were all about 0.4 eV too shallow (34 to 71% of their depth). HSE06's gaps of GaN and AlN are 8% too narrow, and the other hybrids' 5 to 16% too wide. Oxides' gaps may be further off.", "relaxation_energies": "Missed. 20 were too large by 0.17 eV on average (53% of the measured mean), as an offset and not a factor, and the other hybrids' were larger still. In GaN about 0.07 eV of that comes from how the measured ones are defined. Changes within a host were good to 28%, and those over 0.1 eV had the right sign in 96% of pairs. Ten phonon energies were 37% too low, largely as they leave out the ions beyond the cell.", "light": "Missed. All 16 energies were too low, by 0.45 eV on average (17%; DD-r²SCAN's missed by 12% and HISS's by 11%) and by up to 1.3 in ZnO, though changes over 0.2 eV within a host all had the right sign. Ten widths in GaN were within 11% on average, but their order was unreliable.", "cross_sections": "Missed badly. 30 of 44 got a value. The 16 that release under three times their relaxation energy were off by a median factor of 10, and by up to 10⁵. The other 14 were off by a median factor of about 6,000, and by up to 10¹⁰ or more, nearly all too low, as were all 7 at attractive centres.", "barriers": "Missed. The cross-sections' own had a value for only 11, which missed by 0.02 eV on average, or as much as their size. Of the 16 classical barriers on the curves, 8 were under 0.1 eV, and the rest were 0.12 to 2.3 eV. So a high barrier or a small cross-section here doesn't show that the real capture is slow."}, "known_error": "A random sample, of 69 levels of 25 defects, was repeated in HSE06 in a cell about twice as large, at one k-point. In gaps over 2 eV the levels moved by 0.3% of the gap on average, the relaxation energies by 1.5% of their mean and the barriers by 5% of theirs. In narrower gaps those were 1.3%, 7% and 27%, the last mostly in a few cases. Cross-sections typically moved under twofold, but at worst by over 10⁵ (in Ge). By the later, fuller set of those repeats, about one in nine distances between the minima, and one in seven Huang–Rhys factors, moved by 10% or more. Searching 26 crossings in all coordinates changed their barriers by about 20% of their mean, and lowered 5 by over 0.1 eV. In a small cell, VASP's HSE06 repeated 172 sums of the two relaxation energies to 0.3% of their mean in the wider gaps, and to 0.5% in the narrower. In one more it ended in another electronic state, and was 55% higher. A barrier that rests on an extended curve is rough. Searching 47 defects again, with three times the random moves, found a state that was over 0.1 eV lower at 5 of their 154 stable charges (3%), all in oxides.", "definitions": "Q is the mass-weighted distance along the straight line from the higher charge's minimum (x = 0) to the lower's (x = 1). A charge's relaxation energy is its energy at the other's structure above its own minimum. Its phonon energy is from the cell's curvature along Q about that minimum, and its Huang–Rhys factor counts the phonons in its relaxation. A barrier on the curves is the least classical energy at which the two states meet, with the carrier at its band's edge. Tunnelling or a crossing off the line can make a real activation energy far lower, and a repulsive centre's field adds to it. Marcus's is (released − λ)²/4λ, for the mean relaxation energy λ, where the two are within twofold. A capture is inverted if it releases more than the final charge's relaxation energy. Light's energies are vertical ones, between the level and that band's edge. They're given where they lie in the gap and both charges keep the carrier on the defect, and don't show that it glows. A width is at half height, for a Gaussian. It takes one vibration along the line for all those in the cell, and so is narrower than they would give wherever soft and stiff ones both take part. A cross-section is for direct capture by many phonons alone, into one final structure, and is the coefficient over √(3kT/m), with the density-of-states mass. It leaves out capture through excited or hydrogen-like states, other vibrations, Auger capture and light, so a real one can be far larger. The carrier is taken to be in its band, though many oxides trap holes by themselves. A host's atom between the sites, with an empty site beside it, has sometimes just swung aside by about 1 Å, with its bonds whole. A small v is a vacancy.", "notes_with_values_in_HSE06_unless_they_name_another_method": ["In this host HSE06 traps a hole with no defect, about 0.12 eV from its band's edge. So a defect binds one only by as much as its level is deeper than that.", "Some of these results are doubtful; see the notes after them."], "band_gap_eV": {"HSE06": 2.6, "DD-r²SCAN": 3.52, "HISS": 3.55, "r²SCAN": 1.67}, "level_above_valence_band_eV": {"HSE06": 2.14, "DD-r²SCAN": 2.52, "HISS": 2.67, "r²SCAN": 1.22}, "distance_between_the_minima_u½Å": {"HSE06": 6.91, "DD-r²SCAN": 6.97, "HISS": 7.14, "r²SCAN": 6.72}, "longest_move_of_an_atom_Å": {"HSE06": 1.05, "DD-r²SCAN": 1.06, "HISS": 1.11, "r²SCAN": 1.0}, "part_of_each_relaxation_energy_from_ions_beyond_the_cell_eV": 0.22, "states": [{"charge": 3, "net_spin_μB": 0, "structure_in_HSE06": "One As lies between the sites, with 2 O at 1.77 to 1.80 Å and 2 In at 2.47 to 2.66 Å. A 4-fold site of O is empty, 1.24 Å from the As. Of the host's other atoms, these have drawn apart: In–O from 2.21 to 3.41 Å.", "relaxation_energy_eV": {"HSE06": 2.25, "DD-r²SCAN": 2.36, "HISS": 2.57, "r²SCAN": 1.77}, "phonon_energy_meV": {"HSE06": 50, "DD-r²SCAN": 51, "HISS": 52, "r²SCAN": 48}, "Huang_Rhys_factor": {"HSE06": 44.0, "DD-r²SCAN": 45.0, "HISS": 48.0, "r²SCAN": 36.0}}, {"charge": 2, "net_spin_μB": 1, "structure_in_HSE06": "One As lies between the sites, with 1 O at 1.78 Å and 3 In at 2.43 to 2.76 Å. A 4-fold site of O is empty, 1.03 Å from the As. Of the host's other atoms, these have drawn apart: O–In from 2.14 to 2.85 Å.", "relaxation_is_a_rough_one_from_an_extended_curve_in": "HSE06, DD-r²SCAN, HISS and r²SCAN", "relaxation_energy_eV": {"HSE06": 1.77, "DD-r²SCAN": 1.97, "HISS": 2.06, "r²SCAN": 1.5}, "phonon_energy_meV": {"HSE06": 34, "DD-r²SCAN": 35, "HISS": 36, "r²SCAN": 33}, "Huang_Rhys_factor": {"HSE06": 48.0, "DD-r²SCAN": 53.0, "HISS": 54.0, "r²SCAN": 42.0}}], "electron_capture": {"reaction": "As_O(+3) + e⁻ → As_O(+2)", "centre": "attractive", "energy_released_eV": {"HSE06": 0.46, "DD-r²SCAN": 1.0, "HISS": 0.88, "r²SCAN": 0.45}, "barrier_rests_on_an_extended_curve_in": "HSE06, DD-r²SCAN, HISS and r²SCAN", "Marcus's_barrier_eV": {"HSE06": 0.3, "DD-r²SCAN": 0.16, "HISS": 0.22, "r²SCAN": 0.22}, "absorbed_light_that_frees_the_carrier_eV": {"DD-r²SCAN": 3.36, "HISS": 3.45}, "doubts_on_the_cross_section": "An attractive centre often captures much faster through its hydrogen-like states.", "direct_multiphonon_cross_section_at_300_K_cm²": {"HSE06": 2.5e-22, "DD-r²SCAN": 3.1e-18, "HISS": 3.4e-20, "r²SCAN": 3.6e-21}, "its_range_among_the_hybrids_in_decades": 4.1, "in_HSE06": {"coupling_eV_per_u½Å": 0.0094, "coupling_taken_at": "As_O(+2)", "Sommerfeld_factor_at_300_K": 22.0, "coefficient_at_300_K_cm³_per_s": 6.4e-15, "cross_section_cm²": {"150 K": "under 1e-24", "450 K": 8.8e-20}, "its_activation_energy_near_300_K_eV": 0.45}}, "hole_capture": {"reaction": "As_O(+2) + h⁺ → As_O(+3)", "centre": "repulsive", "energy_released_eV": {"HSE06": 2.14, "DD-r²SCAN": 2.52, "HISS": 2.67, "r²SCAN": 1.22}, "barrier_on_the_curves_eV": {"HSE06": 0.01, "DD-r²SCAN": 0.02, "HISS": 0.01}, "Marcus's_barrier_eV": {"HSE06": 0.0, "DD-r²SCAN": 0.01, "HISS": 0.01, "r²SCAN": 0.03}, "emitted_light_eV": {"DD-r²SCAN": 0.16, "HISS": 0.1}, "no_cross_section": "No usable electron–phonon coupling was obtained."}, "agreement_between_methods": {"the_level_lies": {"in the gap's upper half": "HSE06, DD-r²SCAN, HISS and r²SCAN"}, "the_lower_barrier_on_the_curves_is": {"the hole's": "HSE06, DD-r²SCAN, HISS and r²SCAN"}, "the_electron's_capture_is": {"not inverted": "HSE06, DD-r²SCAN, HISS and r²SCAN"}, "the_hole's_capture_is": {"not inverted": "HSE06 and r²SCAN", "inverted": "DD-r²SCAN and HISS"}, "range_of_λ_among_the_hybrids_as_percent_of_its_mean": 14}, "atoms_in_HSE06": {"orbital_that_takes_the_carrier": "By Löwdin's projections at x = 0.44 and one k-point, which can make like atoms differ, it has 46% on As1 (mostly p), 16% on O2 (mostly p) and 6% on O1 (mostly p), and 2% on the half of the atoms that is furthest from the defect.", "bonds_and_near_distances_that_change_most_Å_from_+3_to_+2": ["In7–O2 3.413 → 2.187", "O2–As1 1.798 → 2.946", "In6–O2 2.542 → 2.252", "In5–O1 2.423 → 2.237", "In4–As1 2.936 → 2.761", "O6–In8 2.327 → 2.178"], "columns": "atom | place at x = 0, in Å from the defect's middle | move to x = 1, in Å | moments at x = 0 and 1, in μB | Bader charges likewise", "nearest_atoms": ["As1 | -0.45 -0.16 0.39 | 0.11 0.16 -0.13 | 0.00 0.53 | 0.81 0.23", "O1 | -1.56 0.00 1.75 | -0.07 -0.12 -0.28 | 0.00 0.08 | -1.28 -1.25", "O2 | -1.49 -1.35 -0.47 | -0.41 -0.89 -0.38 | 0.00 0.05 | -1.26 -1.30", "In1 | 1.94 -1.31 0.65 | 0.03 -0.04 -0.04 | 0.00 0.05 | 1.83 1.86", "In2 | 1.97 1.44 -1.69 | 0.00 0.03 0.00 | 0.00 0.01 | 1.93 1.92", "In3 | -0.73 2.29 0.47 | 0.08 0.10 0.06 | 0.00 0.02 | 1.72 1.69", "In4 | -0.33 -1.38 -2.28 | -0.10 -0.02 0.16 | 0.00 0.06 | 1.91 1.88", "O3 | 0.87 0.21 -2.99 | -0.03 0.00 0.04 | 0.00 0.02 | -1.30 -1.29", "O4 | 3.06 -0.20 -0.82 | 0.01 0.01 -0.01 | 0.00 0.01 | -1.30 -1.30", "O5 | 0.81 -2.61 -0.84 | 0.08 -0.03 0.05 | 0.00 0.01 | -1.30 -1.30", "In5 | -3.35 -1.26 0.71 | 0.05 -0.06 -0.11 | 0.00 0.01 | 1.98 1.98", "In6 | -0.62 -3.45 0.67 | -0.05 -0.01 -0.08 | 0.00 0.00 | 1.96 1.97", "O6 | -1.83 -4.72 -0.47 | 0.04 -0.24 0.07 | 0.00 0.00 | -1.30 -1.31", "In7 | -3.37 -3.91 -1.73 | 0.13 0.12 0.09 | 0.00 0.00 | 1.93 1.97", "In8 | -3.20 -6.26 0.60 | 0.00 -0.03 -0.02 | 0.00 0.00 | 1.99 1.99"]}, "curves_in_HSE06": {"columns": "x | Q in u½Å | the cell's energy in eV above its own minimum, of As_O(+3) | of As_O(+2). Brackets mark a point that the curve leaves out, as one charge's electrons are changing their state there or before it, and a dash one that wasn't obtained.", "points": ["-0.33 | -2.26 | 2.666 | (3.043)", "-0.26 | -1.81 | 1.454 | (1.833)", "-0.19 | -1.30 | 0.637 | (1.018)", "-0.13 | -0.88 | 0.257 | (0.639)", "0.00 | 0.00 | 0.000 | (0.384)", "0.11 | 0.77 | 0.119 | (0.505)", "0.22 | 1.53 | 0.385 | (0.766)", "0.33 | 2.30 | 0.704 | 0.833", "0.44 | 3.07 | 1.020 | 0.669", "0.56 | 3.84 | 1.303 | 0.500", "0.67 | 4.60 | 1.537 | 0.335", "0.78 | 5.37 | 1.723 | 0.180", "0.89 | 6.14 | 1.874 | 0.056", "1.00 | 6.91 | 2.027 | 0.000", "1.19 | 8.20 | 2.539 | 0.299", "1.25 | 8.65 | 2.927 | 0.637", "1.34 | 9.28 | 3.810 | 1.466", "1.42 | 9.82 | (5.062) | 2.682"]}, "host_crystal": {"primitive_cell_Å": ["5.0785 5.0785 5.0785", "5.0785 -5.0785 -5.0785", "-5.0785 5.0785 -5.0785"], "supercell_matrix": [[-1, 1, 0], [-1, -1, -2], [-1, -2, -1]], "nearest_image_Å": 14.4, "means_over_directions_in_r²SCAN": {"optical_permittivity": 4.31, "static_permittivity": 10.5, "mean_longitudinal_optical_phonon_meV": 70}, "masses_of_one_band_and_valley_in_HSE06": {"electron": {"density_of_states": 0.22, "harmonic_mean": 0.22}, "hole": {"density_of_states": 5.0, "harmonic_mean": 4.4}}}, "notes_on_the_results": {"notes_with_values_in_HSE06_unless_they_name_another_method": ["This As_O(+3) lies 0.32 eV above the lowest that was found at that charge, and so is metastable. The level between the two charges' lowest states is at 2.46 eV from the valence band's edge.", "In As_O(+3), As has left its site.", "At the other charge's structure As_O(+3) has a lower electronic state than the one whose values are given: by 0.32 eV in HSE06 (net spin 2 μB), 0.44 eV in DD-r²SCAN (net spin 2 μB), 0.38 eV in HISS (net spin 2 μB) and 0.25 eV in r²SCAN (net spin 2 μB).", "In As_O(+2), As has left its site.", "As_O(+2) is never the lowest charge (a negative U), by at least 0.47 eV: +3 and +1 are equal at 1.98 eV from the valence band's edge.", "In HSE06, DD-r²SCAN, HISS and r²SCAN an atom moves by over 0.6 Å, so one straight vibration describes the change only roughly."]}, "run_times": ["HSE06 relaxation and search for lower electronic states in our DFT code, 4 runs (160 atoms): 22 to 41 s each on one H100.", "HSE06 in our DFT code: both charges' relaxations, the points of both curves, and the searches for lower electronic states (160 atoms): 359 s on one H100.", "HSE06 relaxation of the perfect supercell, and band edges in the primitive cell, in our DFT code (160 atoms): 18 s on one H200.", "HSE06 electron–phonon couplings with the band edges in our DFT code (160 atoms): 177 s on one H100.", "DD-r²SCAN in our DFT code: both charges' relaxations, the points of both curves, and the searches for lower electronic states (160 atoms): 506 s on one H100.", "DD-r²SCAN relaxation of the perfect supercell, and band edges in the primitive cell, in our DFT code (160 atoms): 17 s on one H100.", "HISS in our DFT code: both charges' relaxations, the points of both curves, and the searches for lower electronic states (160 atoms): 453 s on one H100.", "HISS relaxation of the perfect supercell, and band edges in the primitive cell, in our DFT code (160 atoms): 38 s on one H200.", "r²SCAN in our DFT code: both charges' relaxations, the points of both curves, and the searches for lower electronic states (160 atoms): 1,331 s on 32 vCPUs (AMD EPYC).", "r²SCAN relaxation of the perfect supercell, and band edges in the primitive cell, in our DFT code (160 atoms): 28 s on 32 vCPUs (AMD EPYC)."]}